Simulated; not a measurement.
{"formula": "Ba7Zr(BO3)6", "space_group": "R-3", "property": "point defect", "of": {"defect": "B vacancy"}, "method": {"name": "HSE06 supercell at one k-point, with the atoms held where r²SCAN left them after a search in PBEsol, and corrected for its size", "program": "VASP 6.6.1, with our DFT code for the band gap and the permittivities, and pydefect 0.10.1 for the correction"}, "notes": ["Charges from +3 to −3 were calculated, in a supercell of 64 atoms whose images lie 10.0 Å apart. There, at one mean-value k-point, away from Γ, VASP relaxed 43 defect structures with PBEsol, and then, with r²SCAN, the best at each charge that the defect held. A relaxation stops, often at its first step in the second functional, once it is predicted to gain under 4 meV more in the first or 8 meV in the second, and that gain is counted. One that runs out of steps may have up to 50 meV left. The size correction (after Kumagai and Oba) uses a static permittivity of 12.1 to 12.5 by axis.", "VASP then ran HSE06 on six of the defect's structures and on the perfect cell, with the atoms held. Those are the states that were stable in r²SCAN or might become so, and the hybrid hasn't tested any other charge. The valence-band top is the perfect cell's highest level, moved by r²SCAN's step from its k-point to the true top, and the gap of 5.7 eV is HSE06's by our DFT code.", "Only the nearest neighbours are listed, so longer bonds may be left out.", "The remaining notes are on the crystal's structure and ground state.", "The gap in r²SCAN is typically 20 to 30% too narrow, by our tests."], "caution": "Some of these results are doubtful; see the notes after them.", "values": {"host_band_gap_eV": 5.74, "stable_charges": [2, 1, 0, -1, -3], "transition_levels": [{"charges": "+2/+1", "above_valence_band_eV": 0.37, "below_conduction_band_eV": 5.37}, {"charges": "+1/0", "above_valence_band_eV": 1.4, "below_conduction_band_eV": 4.34}, {"charges": "0/-1", "above_valence_band_eV": 2.23, "below_conduction_band_eV": 3.51}, {"charges": "-1/-3", "above_valence_band_eV": 3.0, "below_conduction_band_eV": 2.74}]}, "structure": {"cell": {"a": 13.146, "c": 9.697}, "sites": [["Ba", "3a", 0, 0, 0], ["Ba", "18f", 0.0396, 0.4667, 0.309], ["Zr", "3b", 0, 0, 0.5], ["B", "18f", 0.0583, 0.1952, 0.248], ["O", "18f", -0.0032, 0.7459, 0.7961], ["O", "18f", 0.0382, 0.1495, 0.3839], ["O", "18f", 0.0443, 0.8656, 0.1677]], "relaxed_in": "r²SCAN", "starting_structure": "a guess, made by putting other elements into another crystal's structure, and relaxing or resizing it with learned potentials"}, "ground_state": {"method": "r²SCAN", "program": "our DFT code", "energy_above_hull_meV_per_atom": 0, "magnetic_order": "none"}, "notes_on_the_results": {"notes": ["As the Fermi level rises through the gap, the defect's charge goes from +2 to +1, then 0, then −1, then −3. (+2/+1) lies 0.37 eV above the valence-band top and 5.37 eV below the conduction-band bottom. (+1/0) lies 1.40 eV above the valence-band top and 4.34 eV below the conduction-band bottom. (0/−1) lies 2.23 eV above the valence-band top and 3.51 eV below the conduction-band bottom. (−1/−3) lies 3.00 eV above the valence-band top and 2.74 eV below the conduction-band bottom. It takes more than one electron at once (negative U), and there the charge −2 lies 0.23 eV higher.", "Counting from the valence-band top, the study from r²SCAN's energies, in the same gap, has (+2/+1) at 0.60 eV; (+1/0) at 1.38 eV; (0/−1) at 2.10 eV; (−1/−3) at 2.89 eV.", "At a charge of −3, one O atom nearby moves 1.1 Å away from the site, and then has 4 Ba at 2.45 to 2.53 Å, 1 O at 2.92 Å and 1 B at 2.96 Å, while one other O atom moves 0.5 Å away from the site. At a charge of −1, one O atom nearby moves 1.7 Å, and then has 1 O at 1.47 Å. At a charge of 0, with one unpaired electron and 96% of the atoms' spin on two O, one O atom nearby moves 1.0 Å, and then has 1 O at 1.34 Å. At a charge of +1, one O atom nearby moves 1.1 Å, into the empty site, and then has 2 O at 1.44 to 1.48 Å. At a charge of +2, with one unpaired electron and 94% of the atoms' spin on three O, one O atom nearby moves 1.2 Å, into the empty site, and then has 2 O at 1.36 to 1.39 Å.", "At a charge of +2, HSE06 leaves a force of 1.6 eV/Å, net of any in the perfect cell, on an atom, so that state might gain up to some tenths of an eV by relaxing.", "At a charge of +2 at least one starting structure didn't settle, or rearranged the whole cell, and is left out. At a charge of −1 or above, the vacancy's holes can bond the anions around it in many ways. So further starting structures brought those anions together, or moved one towards the empty site. The most promising new structures, if any, were also relaxed in r²SCAN, and count where it finds them clearly lower. A still lower one isn't ruled out.", "In the study in r²SCAN, the last hole at a charge of +2 is bound hardly more deeply, if at all, than one that traps itself in the perfect crystal, which gains 0.95 eV with its self-interaction avoided. So it may belong or pass to the host, and that charge may not be stable. HSE06 often makes so wide a gap too narrow, by a few tenths of an eV or, in the widest, by over 2 eV, so levels may lie further from one edge or both than is given, and one just inside the true gap may be missed."], "on_the_method": {"known_error": "This sort of defect wasn't checked systematically, but donors' levels deeper than 0.1 eV were 0.3 eV from measured ones on average, and anion vacancies' 0.5 eV."}}, "run_times": {"this_property": ["Our DFT code, r²SCAN single point (32 atoms, 3×3×3 k-mesh): 19 s on 4 vCPUs (Intel Xeon).", "Our DFT code, HSE06 single point with band energies (32 atoms, 3×3×3 k-mesh, bands at 1 k-point): 2.6 min on 16 vCPUs (AMD EPYC).", "Our DFT code, r²SCAN single point with band energies (32 atoms, 54 k-points, bands at 4 k-points): 10 s on 16 vCPUs (AMD EPYC).", "Our DFT code, r²SCAN DFPT Γ-point phonons, permittivity and Born charges with their ground state (32 atoms, 3×3×3 k-mesh, further k-points of its own for the field's response): 58 s on 16 vCPUs (AMD EPYC).", "pydefect, finite-size charge corrections, 49 runs: 2 to 3 s each on 4 vCPUs, summing to 2.0 min.", "Its runs, timed or not, include those on the perfect crystal, and the semilocal search for the defect's structures."]}}